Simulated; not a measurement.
{"formula": "Bi2In3S7", "space_group": "Cmc2_1", "property": "lattice thermal conductivity", "of": {"temperature_K": 300}, "method": {"name": "the phonons' Boltzmann equation with three-phonon, four-phonon and isotope scattering but none by electrons, and wave-like tunnelling between branches, on forces from r²SCAN+rVV10", "program": "The DFT code, phono3py 4.13 and FourPhonon 1.3, with our own scripts for the force constants", "known_error": "In our test on six metals, against the lattice's part in published calculations that have the electrons' scattering, three came within 15% and three were about 2 to 4 times too high, and four carbides and nitrides that we checked for their high values were 4 to 9 times too high."}, "notes": ["The crystal is taken as perfectly ordered, and any mixing of its elements on one kind of site, as in a solid solution, would usually lower the conductivity, and greatly if their masses differ widely.", "The conductivity is a mean over directions, for the perfect lattice as it is at 0 K, whether or not that survives to this temperature.", "The force constants were fitted to the forces in 70 randomly displaced supercells, without the long-range forces of Born charges, which need a gap.", "The strongest bonds set the cubic forces' share, which says little of a loosely held atom.", "The carriers' medians are weighted by the heat that each mode carries, and that of the free path needn't be the product of the other two. These medians follow whichever modes still carry the heat, so more scattering can raise them.", "Branches are counted from the lowest at each wavevector.", "The phonons' mesh has 294 wavevectors, and a listed mode's share of the heat is that of all its equivalent wavevectors together. The modes nearest Γ also stand for the longer waves that the mesh misses, so their shares, and those of the lowest frequencies, depend on the mesh.", "Tunnelling between branches is in the conductivity, and is left out of the shares of the heat and of the medians.", "An element's sites are numbered in the order in which the structure lists them.", "The heat capacity and the diffusivity too are the vibrations' alone.", "The supercells' electrons are smeared by 0.2 eV, which weakens any anomaly that comes from the Fermi surface.", "Wavevectors q are in the reciprocal axes of the conventional cell.", "The vibrations are calculated without spin–orbit coupling, which can shift them with such heavy atoms."], "caution": "Some of these results are doubtful; see the notes after them.", "structure": {"cell": {"a": 24.16, "b": 6.803, "c": 7.16}, "sites": [["Bi", "8b", 0.1072, 0.2453, 0], ["In", "4a", 0, 0.2123, 0.4784], ["In", "8b", 0.1978, 0.2471, 0.4298], ["S", "4a", 0, 0.1252, 0.8241], ["S", "8b", 0.0865, 0.3797, 0.3722], ["S", "8b", 0.1591, 0.0525, 0.7179], ["S", "8b", 0.2095, 0.3998, 0.0768]], "relaxed_in": "r²SCAN+rVV10", "starting_structure": "a calculated one from the Alexandria database"}, "values": {"conductivity_W_per_m_K": 0.79, "conductivity_by_axis_W_per_m_K": {"a": 0.67, "b": 0.88, "c": 0.83}, "isotopically_pure_conductivity_W_per_m_K": 0.79, "conductivity_in_100_nm_grains_W_per_m_K": 0.7, "conductivity_by_axis_within_one_100_nm_grain_W_per_m_K": {"a": 0.58, "b": 0.77, "c": 0.76}, "frequency_below_which_heat_is_carried_in_100_nm_grains_cm-1": {"50%": 30, "90%": 115}, "percent_of_heat_by_the_lowest_three_branches_in_100_nm_grains": 51, "lattice_thermal_diffusivity_mm2_per_s": 0.5, "isochoric_heat_capacity_MJ_per_m3_K": 1.6, "heat_carriers": {"median_free_path_nm": 11, "median_speed_km_per_s": 1.4, "median_lifetime_ps": 7.9, "percent_of_heat_capacity_that_carries_half_the_heat": 0.63}, "frequency_below_which_heat_is_carried_cm-1": {"50%": 27, "90%": 100}, "percent_of_heat_by_frequency_cm-1": {"0 to 20": 35, "20 to 40": 32, "40 to 60": 9, "60 to 80": 8, "80 to 100": 6, "100 to 120": 2, "120 to 140": 1, "140 to 160": 1, "160 to 180": 1, "over 180": 4}, "percent_of_heat_by_branch": {"1": 18, "2": 29, "3": 13, "4": 6, "5": 2, "6": 3, "7 to 72": 30}, "modes_that_carry_the_most_heat": [{"branch": 3, "at": "q = (0, 0, 1/7)", "equivalent_wavevectors": 2, "frequency_cm-1": 27, "speed_km_per_s": 3.9, "lifetime_ps": 13, "percent_of_heat": 4.1}, {"branch": 2, "at": "q = (0, 1/7, 0)", "equivalent_wavevectors": 2, "frequency_cm-1": 13, "speed_km_per_s": 1.8, "lifetime_ps": 55, "percent_of_heat": 3.9}, {"branch": 2, "at": "q = (1/3, 0, 0)", "equivalent_wavevectors": 2, "frequency_cm-1": 8, "speed_km_per_s": 1.7, "lifetime_ps": 100, "percent_of_heat": 3.8}, {"branch": 3, "at": "q = (0, 1/7, 0)", "equivalent_wavevectors": 2, "frequency_cm-1": 25, "speed_km_per_s": 3.2, "lifetime_ps": 14, "percent_of_heat": 3.2}, {"branch": 3, "at": "q = (1/3, 0, 0)", "equivalent_wavevectors": 2, "frequency_cm-1": 17, "speed_km_per_s": 3.5, "lifetime_ps": 17, "percent_of_heat": 2.6}, {"branch": 2, "at": "q = (0, 1/7, 1/7)", "equivalent_wavevectors": 4, "frequency_cm-1": 16, "speed_km_per_s": 1.7, "lifetime_ps": 25, "percent_of_heat": 2.5}, {"branch": 2, "at": "q = (1/3, 0, 1/7)", "equivalent_wavevectors": 4, "frequency_cm-1": 14, "speed_km_per_s": 1.7, "lifetime_ps": 24, "percent_of_heat": 2.2}, {"branch": 4, "at": "q = (1/3, 1/7, 0)", "equivalent_wavevectors": 4, "frequency_cm-1": 30, "speed_km_per_s": 2.6, "lifetime_ps": 9.2, "percent_of_heat": 2.1}], "heat_capacity_weighted_anharmonic_linewidth_percent_of_frequency": 6.8, "cubic_forces_at_classical_thermal_displacements_percent_of_harmonic": 23, "four_phonon_percent_of_heat_carrying_phonons_scattering": 8, "tunnelling_percent_of_conductivity": 41}, "ground_state": {"method": "r²SCAN+rVV10", "program": "dft", "energy_above_hull_meV_per_atom": 124, "magnetic_order": "none"}, "notes_on_the_results": {"notes": ["In r²SCAN+rVV10 the crystal has no gap, or one of under 0.1 eV. Heat that electrons carry, which is most of a good metal's, is left out, and so is their scattering of phonons. In our test, InAs, InSb and black phosphorus, whose calculated gaps are under 0.1 eV, came within 13% of their measured conductivities. Cu, TiC and θ-TaN came within 15% of the lattice's part in published calculations that have that scattering, but W was 4 times as high. Al was about 2 to 3.5 times as high as published even without it. TiN, HfN, TaC and NbC, which were checked for their high values, were 4 to 9 times as high as published lattice parts.", "The conductivity would be 5% higher without four-phonon scattering, and unchanged in the relaxation-time approximation.", "Our own correction for the longest sound waves, which phono3py's mesh samples poorly, gives 9% of the conductivity.", "The grains' walls are taken to scatter every phonon. The conductivity in grains includes 0.33 W/(m K) of tunnelling, which was calculated again with the walls' scattering added to the modes' widths. The values by axis within one grain include tunnelling.", "Tunnelling isn't calculated again for the mean values without four-phonon scattering and with one isotope of each element, but is held at 0.33 W/(m K).", "By the fitted force constants, the lowest optical mode at Γ is 27 cm⁻¹, moving the atoms mostly along c, with 61% of its kinetic energy on Bi, 20% on In (20% on In2) and 19% on S; and the lowest mode of the waves that double the cell, at the zone-boundary point q = (1, 0, 0), is 14 cm⁻¹, moving the atoms mostly along c, with 48% of its kinetic energy on Bi, 30% on In (30% on In2) and 22% on S. Under 40 cm⁻¹ the fit can be off by tens of cm⁻¹, and can hide a weak instability. A mode can be low because its atoms are heavy, so these shares needn't show which atom is held most loosely.", "At 300 K its phonons are strongly damped. Heat then also shifts their frequencies, which is left out, and can change the value by a third or more.", "A separate calculation of its harmonic spectrum, by frozen waves, found no imaginary mode at its own wavevectors.", "The remaining notes are on the crystal's structure and ground state.", "The ground state's Fermi level lies about 0.8 eV above a gap of about 1.0 eV, with 2 electrons between them for every 24 atoms."]}, "run_times": {"this_property": ["Drawing of randomly displaced supercells: 3 s on 4 vCPUs (AMD EPYC).", "r²SCAN+rVV10 single point, 74 runs: from 28 s (72 atoms, 12 k-points) to 2.1 min (120 atoms, 16 k-points) on 16 vCPUs (AMD EPYC), summing to 75 min.", "phono3py and FourPhonon, phonon Boltzmann transport with three-phonon scattering and randomly sampled four-phonon processes, after a fit of force constants to given forces (24 atoms, 294 three-phonon q-points): 7.8 min on 16 vCPUs (AMD EPYC).", "Together these used 22 vCPU-hours."]}}